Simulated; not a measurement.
{"formula": "BaMg(CO3)2", "space_group": "R-3c", "property": "large polarons", "method": {"name": "r²SCAN, by Fröhlich's model and Feynman's solution of it, from the band masses, the Born charges and the vibrations at Γ", "program": "dft", "known_error": "In our tests on six simple semiconductors and halides, the electrons' coupling lay within 20% of the value that follows from measurements in five (listed by Devreese, arXiv:cond-mat/0004497) and was half of it in CuCl (whose measured phonon we took from memory), and holes, edges of d or f bands and compounds of Pb, Bi or Po weren't tested."}, "notes": ["Masses are in electron masses, at the polar phonons' energy from each band edge, and α is the Fröhlich coupling. The model leaves out short-range forces, which can trap a carrier whatever its α.", "The remaining notes are on the crystal's structure and ground state.", "The gap in r²SCAN is typically 20 to 30% too narrow, by our tests."], "caution": "Some of these results are doubtful; see the notes after them.", "values": {"electron_frohlich_coupling": 5.5, "electron_polaron_binding_meV": 248, "electron_polaron_mass_m_e": null, "hole_frohlich_coupling": 9.49, "hole_polaron_binding_meV": null, "hole_polaron_mass_m_e": null, "mean_longitudinal_polar_phonon_meV": 41}, "structure": {"cell": {"a": 5.025, "c": 33.489}, "sites": [["Ba", "6a", 0, 0, 0.25], ["Mg", "6b", 0, 0, 0], ["C", "12c", 0, 0, 0.1306], ["O", "36f", 0.0418, 0.4821, 0.2962]], "relaxed_in": "r²SCAN", "starting_structure": "a calculated one from the Materials Project"}, "ground_state": {"method": "r²SCAN", "program": "dft", "energy_above_hull_meV_per_atom": 1, "magnetic_order": "none"}, "notes_on_the_results": {"notes": ["ε∞ is 2.69 and ε₀ is 10.3, and 1/ε∞ − 1/ε₀, as a mean over directions, is 0.274. The longitudinal polar modes that screen most lie between 11 and 192 meV. One mean stands for them only roughly.", "Electrons, at Γ: the conductivity mass is 1.0, and α uses ⟨√m⟩² = 1.0. Summed over the polar modes, α is 5.50, and with a mean phonon of 41 meV the length √(ħ/2mω) is 9.5 Å. The polaron is bound by 248 meV, and its mass is 6.1. With the band's anisotropy, the coupling is taken to add to the polaron's mass as α = 5.82 would in a round band. The polaron's mass counts as no value, since at so strong a coupling it rises steeply with any error in α, and the carrier may trap itself.", "Holes, at Γ: the conductivity mass is 2.6, and α uses ⟨√m⟩² = 2.7. Summed over the polar modes, α is 9.49, and with a mean phonon of 39 meV the length √(ħ/2mω) is 6.0 Å. The polaron is bound by 490 meV, and its mass is 240. The polaron's binding and mass count as no value, since so strongly coupled a carrier may well trap itself and hop, which a large polaron's model doesn't describe.", "The remaining notes are on the crystal's structure and ground state.", "The crystal's relaxation began in space group C2/c with 20 atoms in the primitive cell, and ended within 0.03 Å of the higher symmetry of space group R-3c."]}, "run_times": {"this_property": ["r²SCAN DFPT Γ-point phonons, permittivity and Born charges with their ground state (20 atoms, 36 k-points, further k-points of its own for the field's response): 33 s on 16 vCPUs (AMD EPYC).", "r²SCAN single point with band energies (20 atoms, 36 k-points, bands at 105 k-points): 11 s on 16 vCPUs (Intel Xeon).", "Together these used 12 vCPU-minutes."]}}